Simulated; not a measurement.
{"formula": "Yb2(C2O4)(HPO3)2·4H2O", "space_group": "P-1", "property": "surface energy and band edges", "of": {"face": "(0 1 -1)", "termination": "H, with OH at 0.71 Å beneath it as cut"}, "method": {"name": "r²SCAN on a slab, with HSE06 for the band edges that are marked so", "program": "dft", "known_error": "Magnets with a gap are untested, and on ten faces of other crystals ionisation energies were on average 0.8 eV too low in r²SCAN and 0.4 eV off in HSE06, and up to 1.7 and 1.1 too low."}, "notes": ["The slab was started in the crystal's magnetic order, and no other was tried at the face.", "Its f electrons can settle in other orbitals than the crystal's, which isn't checked directly. In our tests that moved a metal's surface energy by about 0.1 J/m², and made an oxide's far too high.", "The band edges are the crystal's own, and leave out the face's states in the gap.", "The moments are sizes, for each element's outermost atoms, however deep those lie. Each is within a sphere whose radius is about 0.4 of its atom's shortest bond, so a change in that bond at the face changes the value by that alone.", "The cut isn't flat, but goes round some atoms.", "The slab's atoms weren't shaken in DFT, so any distortion that orders the orbitals at the face may have been missed. In our tests with a U on six faces whose ions have a choice of orbitals, shaking lowered two surface energies, by 12 and 23%.", "The slab is bare and stoichiometric. A learned potential (PET-OMat) chose its cut and starting positions, from which r²SCAN relaxed it, with its middle held. A reconstruction may have been missed.", "The remaining notes are on the crystal's structure and ground state.", "r²SCAN binds trivalent Yb too weakly, by about 0.6 eV for each Yb atom beyond its usual error, and divalent YbCl₂ by 0.4, in our tests against measurement. It also puts Yb's filled 4f levels too high, which narrows the gap of a compound of divalent Yb or closes it.", "Beside the open 4f shell of trivalent Ce, Eu or Yb, the gap in r²SCAN usually opens at the 4f levels, and was 4 to 8 times too narrow in our tests on five oxides.", "With spin–orbit coupling a gap in r²SCAN is usually too narrow, so it needn't be nearer the real one than the gap without.", "r²SCAN can choose the wrong magnetic order, or give one to a crystal that really has none."], "caution": "Some of these results are doubtful; see the notes after them.", "values": {"surface_energy_J_per_m2": 0.31, "ionisation_energy_eV": 7.64, "electron_affinity_eV": 6.75, "ionisation_energy_hse06_eV": 8.7, "electron_affinity_hse06_eV": 4.03, "gap_at_face_eV": 0.72, "filled_surface_states_above_valence_top_eV": 0.17, "tensile_surface_stress_averaged_over_directions_N_per_m": 0.0, "outer_atoms_move_out_from_slab_middle_A": {"H": -0.84}, "moment_within_spheres_of_topmost_atoms_μB": {"Yb": 0.94}, "their_moment_within_spheres_in_the_crystal_μB": {"Yb": 0.95}}, "structure": {"cell": {"a": 6.391, "b": 6.794, "c": 7.49, "alpha": 110.76, "beta": 94.76, "gamma": 91}, "sites": [["Yb", "2i", 0.1239, 0.2199, 0.4338], ["H", "2i", 0.1695, 0.5164, 0.8153], ["H", "2i", 0.2766, 0.3208, 0.8532], ["H", "2i", 0.3903, 0.7082, 0.2922], ["H", "2i", 0.5481, 0.1549, 0.9346], ["H", "2i", 0.5436, 0.7612, 0.8694], ["C", "2i", 0.0681, 0.9092, -0.0002], ["P", "2i", 0.3317, 0.7438, 0.4757], ["O", "2i", 0.0662, 0.7591, 0.8421], ["O", "2i", 0.1699, 0.9247, 0.1541], ["O", "2i", 0.1788, 0.5634, 0.4651], ["O", "2i", 0.1975, 0.9399, 0.5349], ["O", "2i", 0.2003, 0.3677, 0.7572], ["O", "2i", 0.4242, 0.2152, 0.9952], ["O", "2i", 0.468, 0.2315, 0.3927]], "relaxed_in": "r²SCAN", "starting_structure": "a measured one from the Crystallography Open Database", "slab": {"atoms": 90, "thickness_A": 17.5, "surface_cell": {"a": 6.39, "b": 8.14, "gamma": 84.8}}}, "ground_state": {"method": "r²SCAN", "program": "dft", "energy_above_hull_meV_per_atom": 109, "magnetic_order": "ferromagnetic", "kind_of_order_is_decided_in_this_method": false}, "notes_on_the_results": {"notes": ["Relaxing moves O atoms by up to 1.1 Å, so the values are of a face that has rearranged, and may no longer end as it was cut.", "The cut breaks 3.9 Yb–O (2.32 Å) bonds per nm², besides 3.9 H···O (1.71 Å) hydrogen bonds, for the two new faces together.", "The values leave out spin–orbit coupling, which takes the crystal's gap from 0.89 to 0.75 eV, and can move both band edges.", "The remaining notes are on the crystal's structure and ground state.", "The magnetic order is undecided, since the lowest states are too close to rank with confidence.", "The gap depends on the order: in r²SCAN and on the same k-points, another state, with opposed spins and no net moment, has a gap that is 0.10 eV wider."]}, "run_times": {"this_property": ["The learned potential PET-OMat, first guess at the structure, which DFT may not use (30 atoms): 13 s on 4 vCPUs (Intel Xeon).", "The learned potential PET-OMat, screening and relaxations of candidate slabs, 4 runs: from 3.1 min (at most 96 atoms, 1 face) to 25 min (at most 96 atoms, 12 faces) on 16 vCPUs, summing to 40 min.", "r²SCAN relaxation in a fixed cell, 6 runs (12 k-points, spin-polarised, cell with vacuum): from 87 s (60 atoms, 11 steps) to 3.0 min (60 atoms, 10 steps) on 16 vCPUs, summing to 13 min.", "r²SCAN single point, 12 runs (spin-polarised): from 17 s (30 atoms, 120 k-points) to 2.2 min (60 atoms, 20 k-points, cell with vacuum) on 16 vCPUs, summing to 14 min.", "r²SCAN single point with band energies, 5 runs (spin-polarised): from 21 s (30 atoms, 30 k-points, bands at 1 k-point) to 5.0 min (90 atoms, 20 k-points, bands at 20 k-points, cell with vacuum) on 16 vCPUs, summing to 12 min.", "HSE06 single point with band energies (30 atoms, 30 k-points, bands at 4 k-points, spin-polarised): 7.6 min on 16 vCPUs (AMD EPYC).", "HSE06 single point, 3 runs (60 atoms, spin-polarised, cell with vacuum): from 86 min to 2.6 h (both of those: 9 k-points) on 16 vCPUs, summing to 6.3 h.", "HSE06 single point, with its SCF unconverged, 2 runs (60 atoms, 9 k-points, spin-polarised, cell with vacuum): 5.6 to 13 min each on 16 vCPUs.", "Together these used 129 vCPU-hours.", "These runs were for 3 cuts of its faces together."]}}